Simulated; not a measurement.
{"formula": "MoPd5Zn4", "space_group": "P4/mmm", "property": "electric field gradients and quadrupole couplings", "method": {"name": "r²SCAN", "program": "our DFT code", "known_error": "In our tests on 74 crystals, none a known magnet or with a U, 83 quadrupole couplings lay typically 10% from the measured ones, but small ones can be far off, and in four salts with nearly degenerate d orbitals Fe's Mössbauer splittings were mostly 1.6 to 3 times too large."}, "notes": ["The gradients are for atoms at rest. Vzz is the tensor's principal value of largest size. A coupling is the size of eQVzz/h, for the isotope's tabulated quadrupole moment Q (Stone, IAEA, INDC(NDS)-0833, 2021). A site's number counts its element's sites in the structure's order.", "The gradients are those of the magnetic state, whose order, uneven filling of the orbitals or slight distortion can give a site a gradient or an asymmetry that the structure's symmetry forbids. Where it makes a site's atoms differ, the largest is given. An NQR line leaves out the hyperfine field of that order, which would split it."], "caution": "Some of these results are doubtful; see the notes after them.", "structure": {"cell": {"a": 2.821, "c": 17.729}, "sites": [["Mo", "1a", 0, 0, 0], ["Pd", "1d", 0.5, 0.5, 0.5], ["Pd", "2h", 0.5, 0.5, 0.1097], ["Pd", "2h", 0.5, 0.5, 0.305], ["Zn", "2g", 0, 0, 0.2076], ["Zn", "2g", 0, 0, 0.4025]], "relaxed_in": "r²SCAN", "starting_structure": "a calculated one from the Alexandria database"}, "values": {"sites": {"Mo": {"Vzz_1e21_V_per_m2": -1.23, "asymmetry": 0.0, "isotope": "95Mo", "quadrupole_coupling_size_MHz": 0.657, "highest_NQR_line_MHz": 0.197}, "Pd1": {"Vzz_1e21_V_per_m2": 7.38, "asymmetry": 0.0, "isotope": "105Pd", "quadrupole_coupling_size_MHz": 118, "highest_NQR_line_MHz": 35.3}, "Pd2": {"Vzz_1e21_V_per_m2": 1.97, "asymmetry": 0.0, "isotope": "105Pd", "quadrupole_coupling_size_MHz": 31.4, "highest_NQR_line_MHz": 9.41}, "Pd3": {"Vzz_1e21_V_per_m2": 5.84, "asymmetry": 0.0, "isotope": "105Pd", "quadrupole_coupling_size_MHz": 93.3, "highest_NQR_line_MHz": 28.0}, "Zn1": {"Vzz_1e21_V_per_m2": -1.44, "asymmetry": 0.0, "Vzz_axis": "along c", "isotope": "67Zn", "quadrupole_coupling_size_MHz": 4.24, "highest_NQR_line_MHz": 1.27}, "Zn2": {"Vzz_1e21_V_per_m2": -2.39, "asymmetry": 0.0, "Vzz_axis": "along c", "isotope": "67Zn", "quadrupole_coupling_size_MHz": 7.04, "highest_NQR_line_MHz": 2.11}}}, "ground_state": {"method": "r²SCAN", "program": "our DFT code", "energy_above_hull_meV_per_atom": 48, "magnetic_order": "antiferromagnetic"}, "notes_on_the_results": {"notes": ["The gradient at Pd1, Pd2 and Pd3 is what is left of large parts that cancel. In our repeats of gradients over 0.3 × 10²¹ V/m² that passed our other checks, our DFT code's and VASP's sizes differed by over a quarter at 3 of 36 sites of Pd and 12 of 55 of Pt.", "At Mo, Pd1, Pd2 and Pd3, a coarser mesh of k-points may change the gradient by up to a quarter, or by 0.04 × 10²¹ V/m² where it is small.", "The remaining notes are on the crystal's structure and ground state.", "Only some starts reach its moments, and DFT often gives such a metal moments that the real one lacks, so this one's may not be real."]}, "run_times": {"this_property": ["Our DFT code, r²SCAN single point with electric field gradients, 2 runs (20 atoms, spin-polarised): 33 s (324 k-points) and 62 s (676 k-points) on 16 vCPUs (AMD EPYC)."]}}